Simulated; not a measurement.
{"formula": "MgCdSe2", "space_group": "P-4m2", "property": "point defect", "of": {"defect": "In on Cd's site"}, "method": {"name": "r²SCAN+rVV10 supercell at one k-point, searched from several starting structures in PBEsol, corrected for its size, and set against HSE06's band edges", "program": "VASP 6.6.1, with our DFT code for the band edges and the permittivity, and pydefect 0.10.1 for the correction", "known_error": "Twenty donors' levels were 0.15 eV from measured ones on average, but the seven deeper than 0.1 eV were 0.4 off and the worst 1.4; formation energies were 0.5 eV off for Schottky and Frenkel pairs, nearly all in halides, and a like calculation of neutral oxygen vacancies was 0.8 eV off."}, "notes": ["Charges from +1 to −1 were calculated, in a supercell of 48 atoms whose images lie 11.3 Å apart. There, at one k-point, VASP relaxed seven defect structures with PBEsol, and then, with r²SCAN+rVV10, the best at each charge that the defect held. A relaxation stops, often at its first step in the second functional, once it is predicted to gain under 4 meV more in the first or 8 meV in the second, and that gain is counted. One that runs out of steps may have up to 50 meV left. The size correction (after Kumagai and Oba) uses a static permittivity of 7.9 to 8.1 by axis.", "The remaining notes are on the crystal's structure and ground state.", "The gap in r²SCAN+rVV10 is typically 20 to 30% too narrow, by our tests."], "caution": "Some of these results are doubtful; see the notes after them.", "structure": {"cell": {"a": 4.259, "c": 5.991}, "sites": [["Mg", "1a", 0, 0, 0], ["Cd", "1c", 0.5, 0.5, 0.5], ["Se", "2g", 0, 0.5, 0.2388]], "relaxed_in": "r²SCAN+rVV10", "starting_structure": "a calculated one, made by putting other elements into a structure from the Materials Project or the Crystallography Open Database and relaxing it with the learned potential PET-OMat"}, "values": {"host_band_gap_eV": 2.49, "stable_charges": [1, 0], "further_charges_may_be_stable": true, "transition_levels": [{"charges": "+1/0", "above_valence_band_eV": null, "below_conduction_band_eV": null}], "formation_energy_with_fermi_level_at_valence_band_top_eV": {"+1": -1.51, "0": null, "-1": 3.76}, "formation_energy_with_fermi_level_in_mid_gap_eV": -0.27, "growth_for_these_energies": {"favours_the_defect": "most", "chemical_potentials_from_elements_at_0_K_eV": {"In": -0.38, "Cd": -0.53}, "in_equilibrium_with": ["the phases into which the crystal would decompose, in its place", "solid MgSe from the Materials Project", "solid InSe from the Materials Project"]}, "unpaired_electrons": {"+1": 0, "0": 1}}, "ground_state": {"method": "r²SCAN+rVV10", "program": "our DFT code", "energy_above_hull_meV_per_atom": 14, "magnetic_order": "none"}, "notes_on_the_results": {"notes": ["Aligned by the mean electrostatic potential, HSE06's valence-band top lies 0.30 eV below r²SCAN+rVV10's, and its conduction-band bottom 0.17 eV above r²SCAN+rVV10's, whose gap is 2.02 eV with the supercell's settings. Unless it is said below, a deep level stays put while those edges move, so its depth changes by that edge's shift.", "It isn't known whether the defect can turn negative.", "At a charge of +1, it has 4 Se at 2.59 Å, where Cd had 4 Se at 2.64 Å. At a charge of 0 the defect has the localised electron. 36% of its orbital is on one In, with 50% in all on four Se nearby. The In's 4 bonds to Se, of 2.59 Å, lengthen by 0.18 Å.", "At a charge of −1 it or the atoms near it can rearrange, but the best such structure that was found misses being stable by 0.52 eV where it comes nearest: it has 4 Se at 2.86 to 3.12 Å and 1 Cd at 3.39 Å, where Cd had 4 Se at 2.64 Å, and lies 0.9 Å off the site.", "These energies put the crystal 14 meV per atom above its competing phases, which is within the functional's error, so the chemical potentials are those at which those phases coexist.", "The following capture's numbers are only for information, and aren't settled, since the energy of one of its two charges isn't. At a charge of 0 the defect can capture a hole from the valence-band top, which frees 2.26 eV. The atoms then move, by 3.9 amu^½ Å in mass-weighted distance, and give 0.60 eV to phonons, so the emission peaks at 1.66 eV. Of that relaxation, 0.12 eV is the correction for the cell's size, mostly for the ions' polarisation beyond it. The motion and its forces are only those within the cell. By the forces that set off that motion, the phonons' mean energy is 22 meV, and so the Huang–Rhys factor is 28. That makes the band 0.27 eV wide at half its height in the cold, and 0.43 eV at 300 K. The two states' parabolas cross 1.1 eV up, which is the classical barrier to capture without light. Any error in HSE06's gap passes into these energies.", "At a charge of 0 the electron is loosely trapped. In our tests such ones came out up to 1.1 eV deeper than in HSE06, so that charge's energy and levels aren't settled.", "These numbers aren't settled, and are only for information. With the Fermi level at the valence-band top, the formation energy came out at 0.75 eV at a charge of 0. A localised carrier's energy is from an orbital of the distorted cell without it, and moves with its band edge from r²SCAN to HSE06. Counted from the valence-band top, the runs put the level (+1/0) at 2.26 eV.", "With the Fermi level less than 1.51 eV above the valence-band top its energy is below zero, so it would form until it had pushed the Fermi level back.", "Only the nearest neighbours are listed, so longer bonds may be left out. HSE06 often makes so wide a gap too narrow, by a few tenths of an eV or, in the widest, by over 2 eV, so levels may lie further from one edge or both than is given, and one just inside the true gap may be missed. The edges' error also passes into the formation energies of charged states, and of those with a shallow or localised carrier."]}, "run_times": {"this_property": ["Our DFT code, r²SCAN single point, 2 runs (4 atoms): 3 s (96 k-points) and 7 s (360 k-points) on 4 vCPUs (Intel Xeon).", "Our DFT code, r²SCAN single point with band energies, 3 runs (4 atoms): from 4 s (96 k-points, bands at 3 k-points) to 7 s (96 k-points, bands at 78 k-points) on 4 vCPUs (Intel Xeon), summing to 16 s.", "Our DFT code, HSE06 single point (4 atoms, 108 k-points): 14 s on 16 vCPUs (Intel Xeon).", "Our DFT code, r²SCAN DFPT Γ-point phonons, permittivity and Born charges with their ground state (4 atoms, 150 k-points, 600-point k-mesh for the field's response in a reduced basis): 3.1 min on 4 vCPUs (Intel Xeon).", "pydefect, finite-size charge corrections, 10 runs: 2 s each on 4 vCPUs, summing to 20 s.", "Its runs, timed or not, include those on the perfect crystal, and any on an element, but not those behind its hull of competing phases."]}}